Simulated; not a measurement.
{"formula": "LaRu4P12", "space_group": "Im-3", "property": "relaxed structure and ground state", "method": {"name": "r²SCAN+D4", "program": "dft", "in_general": "The crystal is relaxed with density functional theory in a plane-wave PAW code, using r²SCAN+D4, with spin. That is r²SCAN, a meta-GGA functional, with the D4 correction for dispersion forces. DFT starts from a learned potential's guess (PET-MAD or PET-OMat) where that lies near the starting structure, and from the starting structure too where the guess goes far. A few collinear magnetic orders are tried wherever a moment survives, and the relaxation keeps the starting symmetry unless such an order lowers it. All this is at 0 K, for perfectly ordered crystals, without zero-point energy, spin–orbit coupling or a Hubbard U. D4 adds an attraction between pairs of atoms, whose strength goes by their elements, their numbers of neighbours and their estimated charges, and a term for triples. For many elements the pairs' strength can change abruptly with the number of neighbours, which put steps of up to 40 meV per atom in the energies of their measured crystals as we scaled the cells. Such steps turned up with Be, Na, Mg, K, Ca, Cr, Mn, Fe, Co, Ni, Rb, Sr, Tc, Ru, Pd, In, Sn, Cs, Ba, Eu, Re, Os, Tl and Pb, though seldom with some of them. Smaller ones, of up to about 7 meV per atom, also turned up with some of the other elements, most often Mo and W."}, "notes": ["The dispersion term of r²SCAN+D4 can change abruptly with an atom's number of neighbours. As we scaled measured crystals' cells, this put steps of up to 19 meV per atom in the energies of some with Ru. We didn't check this crystal or its elements' references for such a step. One could make its cell and energy wrong."], "values": {"volume_Å3_per_atom": 15.4, "density_g_per_cm3": 5.8, "formation_energy_eV_per_atom": -0.804, "band_gap_eV": 0.0, "magnetic_order": "none"}, "structure": {"cell": {"a": 8.061}, "sites": [["La", "2a", 0, 0, 0], ["Ru", "8c", 0.25, 0.25, 0.25], ["P", "24g", 0, 0.1439, 0.3583]], "relaxed_in": "r²SCAN+D4", "starting_structure": "a calculated one from the Materials Project", "before_relaxation": {"space_group": "Im-3", "cell": {"a": 8.08}, "sites": [["La", "2a", 0, 0, 0], ["Ru", "8c", 0.25, 0.25, 0.25], ["P", "24g", 0, 0.1437, 0.3586]]}}, "notes_on_the_results": {"notes": ["Relaxed LaRu₄P₁₂: space group Im-3, 17 atoms in the primitive cell, 15.40 Å³ per atom, 5.80 g/cm³", "Neighbours: La has 12 P at 3.11 Å and 8 Ru at 3.49 Å. Ru has 6 P at 2.36 Å and 2 La at 3.49 Å [RuP₆ octahedron, angles 82 to 98°]. P has 2 P at 2.28 and 2.32 Å, 2 Ru at 2.36 Å and 1 La at 3.11 Å.", "Formation energy: −0.804 eV per atom, from double hcp La (space group P6_3/mmc), hcp Ru (space group P6_3/mmc) and black P (space group Cmce; measured enthalpies usually start from red P or else from white P, which lies higher).", "Magnetism: no moments survive from a start with parallel spins.", "Band gap (r²SCAN+D4): none, so it is a metal. The density of states at the Fermi level, averaged over about 0.1 eV, is 0.26 per eV per atom."]}, "run_times": {"this_calculation": ["r²SCAN+D4 single point, 4 runs (17 atoms): from 9 s (7×7×7 k-mesh) to 16 s (32 k-points, spin-polarised) on 4 vCPUs, summing to 48 s.", "r²SCAN+D4 relaxation (17 atoms, 6×6×6 k-mesh, 5 steps): 7 s on 16 vCPUs (AMD EPYC).", "r²SCAN+D4 single point with band energies (17 atoms, 6×6×6 k-mesh, bands at 57 k-points): 10 s on 16 vCPUs (AMD EPYC).", "Together these used 7.7 vCPU-minutes."]}}